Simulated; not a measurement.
{"formula": "Sr2MgCu2", "space_group": "P4/mbm", "property": "optical response and colour of a metal", "method": {"name": "r²SCAN", "program": "dft", "known_error": "In our tests on 21 metals, its reflectance near 633 nm missed the measured one by 4 percentage points in the median, but by 19 to 28 in copper, TiN and AuAl₂, and in an earlier test by 38 in VN."}, "notes": ["The spectrum is that of independent particles, without local fields or spin–orbit coupling. The free electrons' damping isn't calculated, but taken as 0.1 eV. The transitions between bands are smeared by 0.1 eV, and their lifetimes, which would smooth peaks and dips, are left out.", "A reflectance is a flat surface's at normal incidence, and the colour is that of its mirror reflection in daylight. They and ε are means over polarisations. The film is free-standing and has that mean ε, and the sunlight is AM1.5G. The sphere is far smaller than the wavelength, and a value for a range is a mean over photon energy. The dip is the lowest clear local minimum from 390 to 750 nm, and its place is only rough.", "r²SCAN puts the filled d bands of Cu too high, so any transitions from them begin too low, in a true metal by some tenths of an eV.", "The lowest plasmon is taken as the first energy at which ε₁ rises through zero with an ε₂ under 2, or under 5 if that zero is sharp. The strongest peak of energy loss can lie far higher."], "values": {"unscreened_plasma_energy_of_free_electrons_eV": 4.03, "least_unscreened_plasma_energy_over_polarisations_eV": 3.7, "polarisation_of_plasmon_and_onset": "across c", "lowest_plasmon_eV": 7.16, "interband_onset_eV": null, "reflectance_percent": {"450 nm": 50, "550 nm": 68, "633 nm": 74, "650 nm": 74}, "permittivity_at_633_nm": {"ε1": -12, "ε2": 7.9}, "dip_in_reflectance": {"wavelength_nm": 410, "reflectance_percent": 48}, "interband_ε2": {"0.5 eV": 59, "0.75 eV": 41, "1 eV": 34, "1.25 eV": 26, "1.5 eV": 21, "2 eV": 7.1, "3 eV": 5.4, "5 eV": 2.0}, "plasmonic_quality_−ε1/ε2_at_633_nm": 1.6, "colour_CIELAB": {"L*": 86, "a*": 0, "b*": 15, "C*": 15}, "sunlight_absorbed_by_an_opaque_piece_percent": 31, "daylight_through_a_10_nm_film_percent": 49, "width_of_hyperbolic_range_eV": 0.0, "absorption_of_a_small_sphere_in_water_um2_per_um3": {"400 to 700 nm": 35, "700 to 1350 nm": 5.0}, "mean_interband_ε2_from_800_to_2500_nm": 34}, "structure": {"cell": {"a": 7.886, "c": 4.335}, "sites": [["Sr", "4g", 0.18, 0.68, 0], ["Mg", "2b", 0, 0, 0.5], ["Cu", "4h", 0.3901, 0.8901, 0.5]], "relaxed_in": "r²SCAN", "starting_structure": "a calculated one from the Alexandria database"}, "ground_state": {"method": "r²SCAN", "program": "dft", "energy_above_hull_meV_per_atom": 80, "magnetic_order": "none"}, "notes_on_the_results": {"notes": ["The free electrons' plasma energy is 4.03 eV (4.2 across c and 3.7 along c). The plasmon is given for light polarised across c, where the crystal conducts best. With the transitions between bands, the lowest plasmon lies at 7.16 eV, where that polarisation's ε₁ rises through zero and ε₂, with the free electrons' part, is 1.3. By axis, the lowest plasmons are: 7.16 eV across c and none under 8 eV (a zero at 2.74 eV is too damped) along c.", "Up to 8 eV, the mean ε₂ of the transitions between bands has a local peak of 5.9 at 3.4 eV. For light polarised across c, the ε₂ of the transitions between bands is already over 1 at 0.3 eV, the lowest energy that is looked at, so no onset is given. A clear window, in which it stays under 1 just above the plasmon, is looked for only where the plasmon lies under 5 eV.", "At 633 nm, by axis, ε is −15 + 8.4i across c and −6.8 + 6.8i along c. Depending on the polarisation, it reflects 79% across c and 64% along c, a contrast of 16 points by the unrounded values.", "Between 0.5 and 5 eV, a small sphere of it in water absorbs with its most prominent peak at 4.48 eV, where its cross-section for each volume is 158 μm² per μm³ and ε is −2.5 + 2.1i for the polarisation that absorbs most. The sphere's plasmon needs ε₁ near −3.5 and a small ε₂.", "From 2.75 eV to 3.38 eV, ε₁ is negative for one polarisation and positive for another, and that is the widest of several such stretches. But to count as hyperbolic it has to be larger in size than ε₂ in both, and no such range is 0.05 eV wide. Within that stretch it comes nearest at 2.92 eV, where ε is −4.6 + 4.9i across c and 0.98 + 5.9i along c.", "The remaining notes are on the crystal's structure and ground state.", "Another structure of this formula, one from Alexandria in space group Immm, lies 9 meV per atom below the crystal."]}, "run_times": {"this_property": ["r²SCAN single point with independent-particle optics (10 atoms, 216 k-points, 164 bands, k·p interpolation between the k-points): 2.5 min on 4 vCPUs (Intel Xeon)."]}}